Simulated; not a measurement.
{"formula": "Zr2RuPtSb2", "space_group": "I-42d", "property": "infrared spectrum", "method": {"name": "r²SCAN, from the harmonic vibrations at Γ and the Born charges", "program": "dft", "known_error": "In our tests of r²SCAN on 200 measured infrared and Raman lines of 41 crystals, half of the frequencies were within 1.6% and nine in ten within 7%, soft ones worst, but no intensity was compared with a measurement."}, "notes": ["By symmetry, the optical modes are 2A1 + 4B1, seen in Raman spectra alone; 5B2 + 9E, seen in both Raman and infrared spectra; and 4A2, seen in neither.", "Only a few kinds of bond are examined in naming a mode's motion, so it may also stretch others.", "The lines are at their harmonic, transverse frequencies. Stability away from Γ wasn't calculated. Intensities are areas, averaged over directions and for a mole of the formula as it's written. A relative one has the largest as 100, and is null where symmetry forbids the line. Brackets give the direction of the field that is absorbed. Only the main shares of the kinetic energy are given.", "The values leave out spin–orbit coupling.", "The remaining notes are on the crystal's structure and ground state.", "The gap in r²SCAN is typically 20 to 30% too narrow, by our tests."], "caution": "Some of these results are doubtful; see the notes after them.", "structure": {"cell": {"a": 6.347, "c": 12.655}, "sites": [["Zr", "8d", 0.2464, 0.25, 0.125], ["Ru", "4a", 0, 0, 0], ["Pt", "4b", 0, 0, 0.5], ["Sb", "8d", 0.7597, 0.25, 0.125]], "relaxed_in": "r²SCAN", "starting_structure": "a calculated one from the Open Quantum Materials Database"}, "values": {"infrared_active_lines": 14, "strongest_line_cm-1": 219, "its_intensity_km_per_mol": 592, "total_intensity_km_per_mol": 2262, "highest_polar_longitudinal_frequency_cm-1": 252, "lines": [{"frequency_cm-1": 106, "symmetry": "E (⊥ c)", "relative_intensity": 0, "raman_active": true, "kinetic_energy": "Pt 75%, Sb 20%"}, {"frequency_cm-1": 108, "symmetry": "B1", "relative_intensity": null, "raman_active": true, "kinetic_energy": "Pt 76%, Sb 17%"}, {"frequency_cm-1": 112, "symmetry": "A2", "relative_intensity": null, "raman_active": false, "kinetic_energy": "Sb 69%, Zr 31%", "motion": "stretches Pt–Sb"}, {"frequency_cm-1": 113, "symmetry": "B2 (∥ c)", "relative_intensity": 0, "raman_active": true, "kinetic_energy": "Sb 40%, Pt 36%, Ru 21%"}, {"frequency_cm-1": 115, "symmetry": "A1", "relative_intensity": null, "raman_active": true, "kinetic_energy": "Sb 68%, Zr 32%"}, {"frequency_cm-1": 121, "symmetry": "A2", "relative_intensity": null, "raman_active": false, "kinetic_energy": "Sb 63%, Zr 37%"}, {"frequency_cm-1": 125, "symmetry": "E (⊥ c)", "relative_intensity": 0, "raman_active": true, "kinetic_energy": "Sb 52%, Zr 28%, Pt 16%"}, {"frequency_cm-1": 127, "symmetry": "B1", "relative_intensity": null, "raman_active": true, "kinetic_energy": "Sb 50%, Zr 38%"}, {"frequency_cm-1": 128, "symmetry": "B2 (∥ c)", "relative_intensity": 6, "raman_active": true, "kinetic_energy": "Zr 39%, Sb 35%, Pt 24%", "motion": "stretches Pt–Sb"}, {"frequency_cm-1": 131, "symmetry": "E (⊥ c)", "relative_intensity": 4, "raman_active": true, "kinetic_energy": "Pt 52%, Sb 32%"}, {"frequency_cm-1": 155, "symmetry": "E (⊥ c)", "relative_intensity": 7, "raman_active": true, "kinetic_energy": "Sb 60%, Ru 19%, Pt 15%", "motion": "stretches Pt–Sb"}, {"frequency_cm-1": 178, "symmetry": "E (⊥ c)", "relative_intensity": 38, "raman_active": true, "kinetic_energy": "Ru 50%, Sb 29%, Zr 18%", "motion": "stretches Ru–Sb"}, {"frequency_cm-1": 182, "symmetry": "B2 (∥ c)", "relative_intensity": 11, "raman_active": true, "kinetic_energy": "Sb 57%, Zr 25%, Ru 16%", "motion": "stretches Ru–Sb"}, {"frequency_cm-1": 187, "symmetry": "E (⊥ c)", "relative_intensity": 10, "raman_active": true, "kinetic_energy": "Zr 83%, Sb 16%"}, {"frequency_cm-1": 191, "symmetry": "E (⊥ c)", "relative_intensity": 0, "raman_active": true, "kinetic_energy": "Zr 42%, Ru 28%, Sb 24%"}, {"frequency_cm-1": 195, "symmetry": "B1", "relative_intensity": null, "raman_active": true, "kinetic_energy": "Ru 58%, Zr 25%"}, {"frequency_cm-1": 205, "symmetry": "B2 (∥ c)", "relative_intensity": 98, "raman_active": true, "kinetic_energy": "Zr 57%, Ru 35%"}, {"frequency_cm-1": 214, "symmetry": "E (⊥ c)", "relative_intensity": 94, "raman_active": true, "kinetic_energy": "Zr 57%, Ru 24%"}, {"frequency_cm-1": 216, "symmetry": "B2 (∥ c)", "relative_intensity": 12, "raman_active": true, "kinetic_energy": "Zr 50%, Sb 35%"}, {"frequency_cm-1": 219, "symmetry": "E (⊥ c)", "relative_intensity": 100, "raman_active": true, "kinetic_energy": "Ru 44%, Zr 37%, Sb 18%", "motion": "stretches Ru–Sb"}, {"frequency_cm-1": 221, "symmetry": "B1", "relative_intensity": null, "raman_active": true, "kinetic_energy": "Zr 37%, Ru 36%, Sb 27%", "motion": "stretches Ru–Sb"}, {"frequency_cm-1": 227, "symmetry": "A2", "relative_intensity": null, "raman_active": false, "kinetic_energy": "Zr 63%, Sb 37%"}, {"frequency_cm-1": 230, "symmetry": "A2", "relative_intensity": null, "raman_active": false, "kinetic_energy": "Zr 69%, Sb 31%"}, {"frequency_cm-1": 231, "symmetry": "A1", "relative_intensity": null, "raman_active": true, "kinetic_energy": "Zr 68%, Sb 32%"}]}, "ground_state": {"method": "r²SCAN", "program": "dft", "energy_above_hull_meV_per_atom": 0, "magnetic_order": "none"}, "notes_on_the_results": {"notes": ["The second strongest line, at 205 cm⁻¹, is 98% as strong as the strongest, so a small error could make them change places.", "The Born charges, as means over directions and each element's atoms, are 3.08 for Zr, −6.61 for Ru, −3.51 for Pt and 1.98 for Sb. A line's dipole needn't follow from the mean Born charges, since their principal values run from 2.56 to 3.67 for Zr."]}, "run_times": {"this_property": ["r²SCAN DFPT Γ-point phonons, permittivity and Born charges with their ground state (12 atoms, 75 k-points, further k-points of its own for the field's response): 34 s on 16 vCPUs (AMD EPYC)."]}}